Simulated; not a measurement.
{"formula": "NaSrCoH6", "space_group": "F-43m", "property": "spin–orbit splittings at the band edges", "method": {"name": "r²SCAN with spin–orbit coupling", "program": "dft", "known_error": "In our tests on 11 semiconductors with no atom heavier than tellurium, r²SCAN's split-off energies were typically 5% under the measured ones (in Carrier and Wei, arXiv:cond-mat/0403409), while its gaps are usually too narrow, and its spin splittings have had only one test against measurement (Sakano et al., arXiv:1205.3005)."}, "notes": ["The bands, and so the gap, were made self-consistent with spin–orbit coupling, with no atom moved.", "The remaining notes are on the crystal's structure and ground state.", "The gap in r²SCAN is typically 20 to 30% too narrow, by our tests."], "values": {"r²SCAN_gap_without_the_coupling_eV": 2.51, "r²SCAN_gap_with_the_coupling_eV": 2.47, "valence_top_at": "W", "conduction_bottom_at": "X", "valence_split_off_energy_eV": 0.1, "valence_spin_splitting_meV": 8, "conduction_spin_splitting_meV": 0, "conduction_spin_splitting_coefficient_α_eV_Å": "under 0.05"}, "structure": {"cell": {"a": 7.229}, "sites": [["Na", "4a", 0, 0, 0], ["Sr", "4b", 0.5, 0.5, 0.5], ["Co", "4c", 0.25, 0.25, 0.25], ["H", "24g", 0.0372, 0.25, 0.25]], "relaxed_in": "r²SCAN", "starting_structure": "a calculated one, made by putting other elements into a structure from the Materials Project or the Crystallography Open Database and relaxing it with the learned potential PET-OMat"}, "ground_state": {"method": "r²SCAN", "program": "dft", "energy_above_hull_meV_per_atom": 0, "magnetic_order": "none"}, "notes_on_the_results": {"notes": ["Without the coupling, the valence edge at W has three levels within 77 meV. With it, the second pair of levels there lies 102 meV lower than the first, and the third 120 meV lower. That fits one threefold level which the crystal field has split, with a split-off energy of 104 meV, though the levels' orbitals weren't examined. The coupling has the reverse of its sign in p orbitals, so papers often give this energy a minus sign.", "Without the coupling, the conduction edge isn't a threefold level that lies clear of the other bands, so it gets no split-off energy.", "Spins at the valence edge: the band's two branches lie 8.4 meV apart. The edge is a valley away from the k-points at which time reversal makes them meet, so it has no linear coefficient.", "Spins at the conduction edge: the band's two branches lie within 1 meV of each other. Near X they have no splitting that is linear in k, or one with a coefficient under 0.05 eV Å. The fit gives about 0.017, which is too small to be resolved here."]}, "run_times": {"this_property": ["r²SCAN+SOC single point with band energies (9 atoms, 5×5×5 k-mesh, with a search for the band edges over many further k-points): 4 s on 16 vCPUs (AMD EPYC)."]}}